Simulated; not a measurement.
{"formula": "GdTi2O5", "space_group": "Pbam", "property": "infrared spectrum", "method": {"name": "r²SCAN+U (U = 1.4 eV on Ti), from the harmonic vibrations at Γ and the Born charges, with those charges from Berry phases, and with the electronic permittivity in HSE06", "program": "dft", "known_error": "In our tests of r²SCAN on 200 measured infrared and Raman lines of 41 crystals, half of the frequencies were within 1.6% and nine in ten within 7%, soft ones worst, but no intensity was compared with a measurement; none of those tests was on a magnet."}, "notes": ["In our tests HSE06's electronic permittivity was 5% below the measured one in MnO, and 7 to 25% below PBEsol+U's in four oxides.", "By symmetry, the optical modes are 13Ag + 13B1g + 11B2g + 11B3g, seen in Raman spectra alone; 8B1u + 14B2u + 14B3u, seen in infrared spectra alone; and 9Au, seen in neither.", "Only a few kinds of bond are examined in naming a mode's motion, so it may also stretch others.", "The magnetic order has less symmetry than the atoms, and the modes are averaged over its domains, so any splitting that it causes is left out.", "The lines are at their harmonic, transverse frequencies. Stability away from Γ wasn't calculated. Intensities are areas, averaged over directions and for a mole of the formula as it's written. A relative one has the largest as 100, and is null where symmetry forbids the line. Brackets give the direction of the field that is absorbed. Only the main shares of the kinetic energy are given.", "The remaining notes are on the crystal's structure and ground state.", "In our tests on oxides, the gap in r²SCAN with a U missed measured ones by 0.5 eV on average, and was about as often too wide as too narrow.", "r²SCAN+U can choose the wrong magnetic order, or give one to a crystal that really has none."], "caution": "Some of these results are doubtful; see the notes after them.", "structure": {"cell": {"a": 7.611, "b": 8.592, "c": 5.857}, "sites": [["Gd", "4g", 0.1439, 0.331, 0], ["Ti", "4e", 0, 0, 0.2474], ["Ti", "4h", 0.1161, 0.6456, 0.5], ["O", "4f", 0, 0.5, 0.2822], ["O", "4g", 0.1732, 0.0593, 0], ["O", "4h", 0.1633, 0.087, 0.5], ["O", "8i", 0.1088, 0.7905, 0.2501]], "relaxed_in": "r²SCAN+U (U = 1.4 eV on Ti)", "starting_structure": "a guess, made by putting other elements into another crystal's structure, and relaxing or resizing it with learned potentials"}, "values": {"infrared_active_lines": 36, "strongest_line_cm-1": 445, "its_intensity_km_per_mol": 1890, "total_intensity_km_per_mol": 8941, "highest_polar_longitudinal_frequency_cm-1": 845, "lines": [{"frequency_cm-1": 72, "symmetry": "B2u (∥ b)", "relative_intensity": 0, "raman_active": false, "kinetic_energy": "Gd 43%, O 39%, Ti 17%"}, {"frequency_cm-1": 93, "symmetry": "B2g", "relative_intensity": null, "raman_active": true, "kinetic_energy": "Gd 90%"}, {"frequency_cm-1": 97, "symmetry": "B3g", "relative_intensity": null, "raman_active": true, "kinetic_energy": "Gd 96%"}, {"frequency_cm-1": 102, "symmetry": "Ag", "relative_intensity": null, "raman_active": true, "kinetic_energy": "Gd 98%"}, {"frequency_cm-1": 105, "symmetry": "B3u (∥ a)", "relative_intensity": 2, "raman_active": false, "kinetic_energy": "Gd 74%, Ti 17%"}, {"frequency_cm-1": 109, "symmetry": "Au", "relative_intensity": null, "raman_active": false, "kinetic_energy": "Gd 96%"}, {"frequency_cm-1": 118, "symmetry": "B1g", "relative_intensity": null, "raman_active": true, "kinetic_energy": "Gd 79%"}, {"frequency_cm-1": 124, "symmetry": "Ag", "relative_intensity": null, "raman_active": true, "kinetic_energy": "Gd 92%"}, {"frequency_cm-1": 132, "symmetry": "B2u (∥ b)", "relative_intensity": 0, "raman_active": false, "kinetic_energy": "Gd 49%, O 39%"}, {"frequency_cm-1": 133, "symmetry": "B3g", "relative_intensity": null, "raman_active": true, "kinetic_energy": "O 81%, Ti 19%"}, {"frequency_cm-1": 136, "symmetry": "B3u (∥ a)", "relative_intensity": 10, "raman_active": false, "kinetic_energy": "Gd 58%, O 24%, Ti 19%"}, {"frequency_cm-1": 140, "symmetry": "B1u (∥ c)", "relative_intensity": 7, "raman_active": false, "kinetic_energy": "Gd 40%, Ti 36%, O 24%"}, {"frequency_cm-1": 142, "symmetry": "Au", "relative_intensity": null, "raman_active": false, "kinetic_energy": "Ti 67%, O 32%"}, {"frequency_cm-1": 147, "symmetry": "B2u (∥ b)", "relative_intensity": 4, "raman_active": false, "kinetic_energy": "Gd 50%, Ti 31%, O 19%"}, {"frequency_cm-1": 147, "symmetry": "B3u (∥ a)", "relative_intensity": 1, "raman_active": false, "kinetic_energy": "Ti 63%, O 27%"}, {"frequency_cm-1": 153, "symmetry": "B1g", "relative_intensity": null, "raman_active": true, "kinetic_energy": "Gd 61%, O 31%"}, {"frequency_cm-1": 163, "symmetry": "B1g", "relative_intensity": null, "raman_active": true, "kinetic_energy": "O 52%, Gd 44%"}, {"frequency_cm-1": 169, "symmetry": "B2g", "relative_intensity": null, "raman_active": true, "kinetic_energy": "O 89%"}, {"frequency_cm-1": 170, "symmetry": "B3u (∥ a)", "relative_intensity": 0, "raman_active": false, "kinetic_energy": "O 85%"}, {"frequency_cm-1": 181, "symmetry": "B2g", "relative_intensity": null, "raman_active": true, "kinetic_energy": "Ti 74%, O 25%"}, {"frequency_cm-1": 195, "symmetry": "Au", "relative_intensity": null, "raman_active": false, "kinetic_energy": "O 67%, Ti 33%"}, {"frequency_cm-1": 199, "symmetry": "Ag", "relative_intensity": null, "raman_active": true, "kinetic_energy": "O 85%"}, {"frequency_cm-1": 201, "symmetry": "B3g", "relative_intensity": null, "raman_active": true, "kinetic_energy": "Ti 75%, O 24%"}, {"frequency_cm-1": 211, "symmetry": "B2u (∥ b)", "relative_intensity": 0, "raman_active": false, "kinetic_energy": "Ti 52%, O 47%"}, {"frequency_cm-1": 221, "symmetry": "B1u (∥ c)", "relative_intensity": 14, "raman_active": false, "kinetic_energy": "O 57%, Ti 37%"}, {"frequency_cm-1": 223, "symmetry": "B1g", "relative_intensity": null, "raman_active": true, "kinetic_energy": "Ti 52%, O 39%"}, {"frequency_cm-1": 225, "symmetry": "B2g", "relative_intensity": null, "raman_active": true, "kinetic_energy": "O 54%, Ti 41%"}, {"frequency_cm-1": 233, "symmetry": "Ag", "relative_intensity": null, "raman_active": true, "kinetic_energy": "Ti 53%, O 46%"}, {"frequency_cm-1": 233, "symmetry": "B3g", "relative_intensity": null, "raman_active": true, "kinetic_energy": "Ti 49%, O 48%"}, {"frequency_cm-1": 243, "symmetry": "B3g", "relative_intensity": null, "raman_active": true, "kinetic_energy": "O 75%, Ti 25%"}, {"frequency_cm-1": 249, "symmetry": "B2u (∥ b)", "relative_intensity": 0, "raman_active": false, "kinetic_energy": "O 58%, Ti 37%"}, {"frequency_cm-1": 265, "symmetry": "Au", "relative_intensity": null, "raman_active": false, "kinetic_energy": "O 82%"}, {"frequency_cm-1": 268, "symmetry": "B1u (∥ c)", "relative_intensity": 1, "raman_active": false, "kinetic_energy": "O 81%"}, {"frequency_cm-1": 272, "symmetry": "B2g", "relative_intensity": null, "raman_active": true, "kinetic_energy": "Ti 59%, O 41%"}, {"frequency_cm-1": 272, "symmetry": "B3u (∥ a)", "relative_intensity": 0, "raman_active": false, "kinetic_energy": "O 52%, Ti 47%"}, {"frequency_cm-1": 275, "symmetry": "Ag", "relative_intensity": null, "raman_active": true, "kinetic_energy": "O 70%, Ti 30%"}, {"frequency_cm-1": 291, "symmetry": "B2u (∥ b)", "relative_intensity": 91, "raman_active": false, "kinetic_energy": "O 67%, Ti 32%"}, {"frequency_cm-1": 296, "symmetry": "B1g", "relative_intensity": null, "raman_active": true, "kinetic_energy": "O 67%, Ti 29%"}, {"frequency_cm-1": 306, "symmetry": "B3g", "relative_intensity": null, "raman_active": true, "kinetic_energy": "Ti 56%, O 44%"}, {"frequency_cm-1": 314, "symmetry": "B2g", "relative_intensity": null, "raman_active": true, "kinetic_energy": "O 61%, Ti 36%"}, {"frequency_cm-1": 319, "symmetry": "B3u (∥ a)", "relative_intensity": 5, "raman_active": false, "kinetic_energy": "O 57%, Ti 38%"}, {"frequency_cm-1": 320, "symmetry": "Ag", "relative_intensity": null, "raman_active": true, "kinetic_energy": "Ti 61%, O 36%"}, {"frequency_cm-1": 321, "symmetry": "B2u (∥ b)", "relative_intensity": 0, "raman_active": false, "kinetic_energy": "O 76%, Ti 24%"}, {"frequency_cm-1": 349, "symmetry": "B3u (∥ a)", "relative_intensity": 2, "raman_active": false, "kinetic_energy": "O 62%, Ti 37%"}, {"frequency_cm-1": 349, "symmetry": "Au", "relative_intensity": null, "raman_active": false, "kinetic_energy": "O 93%"}, {"frequency_cm-1": 357, "symmetry": "B2u (∥ b)", "relative_intensity": 53, "raman_active": false, "kinetic_energy": "Ti 51%, O 47%"}, {"frequency_cm-1": 365, "symmetry": "Ag", "relative_intensity": null, "raman_active": true, "kinetic_energy": "O 84%, Ti 16%"}, {"frequency_cm-1": 366, "symmetry": "B1g", "relative_intensity": null, "raman_active": true, "kinetic_energy": "Ti 83%, O 16%"}, {"frequency_cm-1": 373, "symmetry": "B3u (∥ a)", "relative_intensity": 15, "raman_active": false, "kinetic_energy": "O 65%, Ti 35%"}, {"frequency_cm-1": 374, "symmetry": "B1u (∥ c)", "relative_intensity": 1, "raman_active": false, "kinetic_energy": "O 97%"}, {"frequency_cm-1": 382, "symmetry": "Ag", "relative_intensity": null, "raman_active": true, "kinetic_energy": "Ti 53%, O 47%"}, {"frequency_cm-1": 394, "symmetry": "B3g", "relative_intensity": null, "raman_active": true, "kinetic_energy": "O 74%, Ti 26%", "motion": "stretches Ti–O"}, {"frequency_cm-1": 397, "symmetry": "B1g", "relative_intensity": null, "raman_active": true, "kinetic_energy": "O 51%, Ti 49%"}, {"frequency_cm-1": 406, "symmetry": "B1g", "relative_intensity": null, "raman_active": true, "kinetic_energy": "O 90%"}, {"frequency_cm-1": 413, "symmetry": "B3u (∥ a)", "relative_intensity": 0, "raman_active": false, "kinetic_energy": "O 87%"}, {"frequency_cm-1": 414, "symmetry": "Au", "relative_intensity": null, "raman_active": false, "kinetic_energy": "O 90%", "motion": "stretches Ti–O"}, {"frequency_cm-1": 417, "symmetry": "B2g", "relative_intensity": null, "raman_active": true, "kinetic_energy": "O 94%", "motion": "stretches Ti–O"}, {"frequency_cm-1": 418, "symmetry": "B1u (∥ c)", "relative_intensity": 5, "raman_active": false, "kinetic_energy": "O 86%", "motion": "stretches Ti–O"}, {"frequency_cm-1": 425, "symmetry": "B2g", "relative_intensity": null, "raman_active": true, "kinetic_energy": "O 71%, Ti 29%", "motion": "stretches Ti–O"}, {"frequency_cm-1": 431, "symmetry": "B2u (∥ b)", "relative_intensity": 0, "raman_active": false, "kinetic_energy": "O 84%, Ti 16%"}, {"frequency_cm-1": 432, "symmetry": "B3u (∥ a)", "relative_intensity": 5, "raman_active": false, "kinetic_energy": "O 92%", "motion": "stretches Ti–O"}, {"frequency_cm-1": 438, "symmetry": "B3g", "relative_intensity": null, "raman_active": true, "kinetic_energy": "O 81%, Ti 19%", "motion": "stretches Ti–O"}, {"frequency_cm-1": 445, "symmetry": "B1u (∥ c)", "relative_intensity": 100, "raman_active": false, "kinetic_energy": "O 62%, Ti 38%", "motion": "stretches Ti–O"}, {"frequency_cm-1": 447, "symmetry": "Au", "relative_intensity": null, "raman_active": false, "kinetic_energy": "O 78%, Ti 22%", "motion": "stretches Ti–O"}, {"frequency_cm-1": 447, "symmetry": "B2u (∥ b)", "relative_intensity": 14, "raman_active": false, "kinetic_energy": "O 83%, Ti 17%", "motion": "stretches Ti–O"}, {"frequency_cm-1": 448, "symmetry": "Ag", "relative_intensity": null, "raman_active": true, "kinetic_energy": "O 80%, Ti 19%", "motion": "stretches Ti–O"}, {"frequency_cm-1": 461, "symmetry": "B2g", "relative_intensity": null, "raman_active": true, "kinetic_energy": "O 67%, Ti 32%", "motion": "stretches Ti–O"}, {"frequency_cm-1": 477, "symmetry": "B1g", "relative_intensity": null, "raman_active": true, "kinetic_energy": "O 90%"}, {"frequency_cm-1": 478, "symmetry": "B3g", "relative_intensity": null, "raman_active": true, "kinetic_energy": "O 80%, Ti 20%", "motion": "stretches Ti–O"}, {"frequency_cm-1": 483, "symmetry": "B2g", "relative_intensity": null, "raman_active": true, "kinetic_energy": "O 98%", "motion": "stretches Ti–O"}, {"frequency_cm-1": 489, "symmetry": "Au", "relative_intensity": null, "raman_active": false, "kinetic_energy": "O 59%, Ti 41%", "motion": "stretches Ti–O"}, {"frequency_cm-1": 491, "symmetry": "B3g", "relative_intensity": null, "raman_active": true, "kinetic_energy": "O 96%", "motion": "stretches Ti–O"}, {"frequency_cm-1": 494, "symmetry": "B1u (∥ c)", "relative_intensity": 2, "raman_active": false, "kinetic_energy": "O 76%, Ti 23%", "motion": "stretches Ti–O"}, {"frequency_cm-1": 502, "symmetry": "Ag", "relative_intensity": null, "raman_active": true, "kinetic_energy": "O 81%, Ti 19%", "motion": "stretches Ti–O"}, {"frequency_cm-1": 504, "symmetry": "B2u (∥ b)", "relative_intensity": 15, "raman_active": false, "kinetic_energy": "O 77%, Ti 22%", "motion": "stretches Ti–O"}, {"frequency_cm-1": 506, "symmetry": "B1g", "relative_intensity": null, "raman_active": true, "kinetic_energy": "O 88%", "motion": "stretches Ti–O"}, {"frequency_cm-1": 515, "symmetry": "B3u (∥ a)", "relative_intensity": 33, "raman_active": false, "kinetic_energy": "O 68%, Ti 31%", "motion": "stretches Ti–O"}, {"frequency_cm-1": 553, "symmetry": "B3g", "relative_intensity": null, "raman_active": true, "kinetic_energy": "O 95%", "motion": "stretches Ti–O"}, {"frequency_cm-1": 559, "symmetry": "B2g", "relative_intensity": null, "raman_active": true, "kinetic_energy": "O 96%", "motion": "stretches Ti–O"}, {"frequency_cm-1": 565, "symmetry": "B2u (∥ b)", "relative_intensity": 11, "raman_active": false, "kinetic_energy": "O 75%, Ti 25%", "motion": "stretches Ti–O"}, {"frequency_cm-1": 589, "symmetry": "B3u (∥ a)", "relative_intensity": 7, "raman_active": false, "kinetic_energy": "O 80%, Ti 20%", "motion": "stretches Ti–O"}, {"frequency_cm-1": 598, "symmetry": "B1g", "relative_intensity": null, "raman_active": true, "kinetic_energy": "O 90%", "motion": "stretches Ti–O"}, {"frequency_cm-1": 602, "symmetry": "Ag", "relative_intensity": null, "raman_active": true, "kinetic_energy": "O 94%", "motion": "stretches Ti–O"}, {"frequency_cm-1": 619, "symmetry": "B1u (∥ c)", "relative_intensity": 13, "raman_active": false, "kinetic_energy": "O 93%", "motion": "stretches Ti–O"}, {"frequency_cm-1": 626, "symmetry": "Au", "relative_intensity": null, "raman_active": false, "kinetic_energy": "O 97%", "motion": "stretches Ti–O"}, {"frequency_cm-1": 652, "symmetry": "Ag", "relative_intensity": null, "raman_active": true, "kinetic_energy": "O 88%", "motion": "stretches Ti–O"}, {"frequency_cm-1": 678, "symmetry": "B2u (∥ b)", "relative_intensity": 13, "raman_active": false, "kinetic_energy": "O 82%, Ti 18%", "motion": "stretches Ti–O"}, {"frequency_cm-1": 678, "symmetry": "B3u (∥ a)", "relative_intensity": 30, "raman_active": false, "kinetic_energy": "O 83%, Ti 16%", "motion": "stretches Ti–O"}, {"frequency_cm-1": 741, "symmetry": "B1g", "relative_intensity": null, "raman_active": true, "kinetic_energy": "O 91%", "motion": "stretches Ti–O"}, {"frequency_cm-1": 793, "symmetry": "B3u (∥ a)", "relative_intensity": 18, "raman_active": false, "kinetic_energy": "O 85%", "motion": "stretches Ti–O"}, {"frequency_cm-1": 802, "symmetry": "B2u (∥ b)", "relative_intensity": 1, "raman_active": false, "kinetic_energy": "O 83%, Ti 17%", "motion": "stretches Ti–O"}, {"frequency_cm-1": 810, "symmetry": "Ag", "relative_intensity": null, "raman_active": true, "kinetic_energy": "O 85%", "motion": "stretches Ti–O"}, {"frequency_cm-1": 836, "symmetry": "B1g", "relative_intensity": null, "raman_active": true, "kinetic_energy": "O 79%, Ti 21%", "motion": "stretches Ti–O"}]}, "ground_state": {"method": "r²SCAN+U", "program": "dft", "energy_above_hull_meV_per_atom": 0, "magnetic_order": "antiferromagnetic", "kind_of_order_is_decided_in_this_method": false}, "notes_on_the_results": {"notes": ["The second strongest line, at 291 cm⁻¹, is 91% as strong as the strongest, so a small error could make them change places.", "The Born charges, as means over directions and each element's atoms, are 4.14 for Gd, 4.13 for Ti and −2.48 for O. A line's dipole needn't follow from the mean Born charges, since their principal values run from 2.82 to 5.05 for Ti and from −4.14 to −1.09 for O.", "The remaining notes are on the crystal's structure and ground state.", "The magnetic order is undecided, since the lowest states are too close to rank with confidence."]}, "run_times": {"this_property": ["r²SCAN+U finite-difference Γ-point phonons with their ground state (32 atoms, 60 k-points, spin-polarised): 97 min on 16 vCPUs (AMD EPYC).", "r²SCAN+U single point with Berry-phase polarisation, 49 runs (32 atoms, 175 k-points, spin-polarised): 2.4 to 13 min each on 16 vCPUs, summing to 3.4 h.", "HSE06 single point (32 atoms, 24 k-points, spin-polarised): 27 min on 16 vCPUs (Intel Xeon).", "HSE06 DFPT permittivity and Born charges with their ground state (32 atoms, 24 k-points, further k-points of its own for the field's response, spin-polarised): 18 min on 32 vCPUs (AMD EPYC).", "Together these used 97 vCPU-hours."]}}